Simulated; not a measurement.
{"formula": "BaGa2Se2S2", "space_group": "Cccm", "property": "band gap", "method": {"name": "HSE06, without phonons or spin–orbit coupling, but for the values that name the coupling", "program": "dft", "known_error": "In our tests on 150 semiconductors to which it gave 1 to 4 eV, HSE06 missed the measured gap by 0.3 eV on average, and was up to about 1 eV too narrow in ionic ones."}, "notes": ["Coordinates of k are in the reciprocal axes of the conventional cell."], "structure": {"cell": {"a": 6.145, "b": 11.006, "c": 11.214}, "sites": [["Ba", "4a", 0, 0, 0.25], ["Ga", "8l", 0.0077, 0.2567, 0], ["Se", "8l", 0.2431, 0.9156, 0], ["S", "8k", 0.25, 0.25, 0.1556]], "relaxed_in": "r²SCAN+rVV10", "starting_structure": "a calculated one, made by putting other elements into a structure from the Materials Project or the Crystallography Open Database and relaxing it with the learned potential PET-OMat"}, "values": {"band_gap_eV": 3.16, "gap_type": "indirect", "valence_top_at": "Γ", "conduction_bottom_at": "zone-boundary point k = (0, 1, 0)", "least_direct_gap_eV": 3.55, "least_direct_gap_at": "zone-boundary point k = (0, 1, 0)", "band_gap_with_spin_orbit_eV": 3.12}, "ground_state": {"method": "r²SCAN+rVV10", "program": "dft", "energy_above_hull_meV_per_atom": 11, "band_gap_eV": 2.5, "magnetic_order": "none"}, "notes_on_the_results": {"notes": ["The gap with spin–orbit coupling is HSE06's, less the 0.04 eV that the coupling takes from the gap in r²SCAN on this structure."]}, "run_times": {"this_property": ["HSE06 single point with band energies (14 atoms, 24 k-points, bands at 2 k-points): 23 s on 16 vCPUs (AMD EPYC).", "r²SCAN single point, 2 runs (14 atoms): 13 s (24 k-points) and 26 s (108 k-points) on 4 vCPUs (AMD EPYC).", "r²SCAN single point with band energies (14 atoms, 24 k-points, bands at 50 k-points): 12 s on 16 vCPUs (AMD EPYC).", "r²SCAN single point with band energies (14 atoms, 24 k-points, bands at 8 k-points): 14 s on 4 vCPUs (AMD EPYC).", "r²SCAN+SOC single point with band energies (14 atoms, 24 k-points, with a search for the band edges over many further k-points): 25 s on 16 vCPUs (AMD EPYC).", "Together these used 20 vCPU-minutes.", "Of these, the runs added for a study of the band edges with spin–orbit coupling (methods run: r²SCAN, r²SCAN+SOC) used 13 vCPU-minutes.", "A calculation may also rest on runs that weren't added for it."]}}